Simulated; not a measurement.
{"formula": "KSbI4", "space_group": "C2/m", "property": "effective masses", "method": {"name": "r²SCAN+rVV10 without spin–orbit coupling or phonons, as the bare bands' conductivity masses, averaged over each edge's carriers at 300 K", "program": "The DFT code and BoltzTraP2 26.3.1", "known_error": "In our tests against HSE06 with spin–orbit coupling, r²SCAN's mean masses were 8% off for the electrons of 12 semiconductors and 13% off for the holes of nine, which were mostly too light."}, "notes": ["The layers lie in the bc plane.", "A carrier's mass is the harmonic mean over directions.", "The distance to the next band is the least at one k-point, among the states within 0.1 eV of the edge.", "Spin–orbit coupling on its heavy atoms can change the masses markedly.", "Coordinates of k are in the reciprocal axes of the conventional cell.", "The remaining notes are on the crystal's structure and ground state.", "The gap of a halide in r²SCAN+rVV10 is typically 25 to 35% too narrow, by our tests.", "With spin–orbit coupling a gap in r²SCAN+rVV10 is usually too narrow, so it needn't be nearer the real one than the gap without."], "caution": "Some of these results are doubtful; see the notes after them.", "values": {"electron_mass_mₑ": 0.7, "electron_masses_by_direction_mₑ": {"along b": 0.25, "at 3° from [10−1]": 8.0, "at 24° from [101]": 14}, "electron_mass_within_layers_mₑ": 0.48, "electron_density_of_states_mass_mₑ": 3.2, "effective_density_of_conduction_states_at_300_K_per_cm3": 1.4e+20, "conduction_bottom_at": "near k = (0.5, 0, −0.03)", "distance_to_the_next_conduction_band_eV": 0.37, "hole_mass_mₑ": 0.78, "hole_masses_by_direction_mₑ": {"at 22° from [101]": 0.38, "along b": 1.0, "at 5° from [10−1]": 4.9}, "hole_mass_within_layers_mₑ": 0.86, "hole_density_of_states_mass_mₑ": 1.7, "effective_density_of_valence_states_at_300_K_per_cm3": 5.3e+19, "valence_top_at": "near k = (0.01, 0.22, −0.5)", "distance_to_the_next_valence_band_eV": 0.28}, "structure": {"cell": {"a": 13.803, "b": 4.432, "c": 8.592, "beta": 103.79}, "sites": [["K", "2a", 0, 0, 0], ["Sb", "2d", 0, 0.5, 0.5], ["I", "4i", 0.1283, 0, 0.404], ["I", "4i", 0.3623, 0, 0.17]], "relaxed_in": "r²SCAN+rVV10", "starting_structure": "a calculated one from the Alexandria database"}, "ground_state": {"method": "r²SCAN+rVV10", "program": "dft", "energy_above_hull_meV_per_atom": 47, "magnetic_order": "none"}, "notes_on_the_results": {"notes": ["HSE06 puts the conduction bottom at zone-boundary point k = (1, 0, 0), so the electrons' masses may differ from these."]}, "run_times": {"this_property": ["r²SCAN+rVV10 single point with band energies, 3 runs (6 atoms, 36 k-points): from 4 s (bands at 2 k-points) to 26 s (bands at 75 k-points) on 4 vCPUs, summing to 39 s.", "r²SCAN+rVV10 single point with band energies, 4 runs (6 atoms, 36 k-points): from 13 s (bands at 256 k-points) to 17 s (bands at 320 k-points) on 16 vCPUs (Intel Xeon), summing to 57 s.", "BoltzTraP2, band interpolation and Boltzmann transport (6 atoms, 5 bands, 643 irreducible k-points): 31 s on 4 vCPUs (AMD EPYC).", "Together these used 20 vCPU-minutes."]}}